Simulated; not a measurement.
{"formula": "Hf(HPO3)2", "space_group": "P-3m1", "property": "electric field gradients and quadrupole couplings", "method": {"name": "r²SCAN+rVV10", "program": "dft", "known_error": "In our tests on 74 crystals, 83 quadrupole couplings of various elements lay typically 10% from the measured ones, and within 25% four times in five, though small ones can be far off."}, "notes": ["The gradients are for atoms at rest. Vzz is the tensor's principal value of largest size. A coupling is the size of eQVzz/h, for the isotope's tabulated quadrupole moment Q (Stone, IAEA, INDC(NDS)-0833, 2021).", "Spin–orbit coupling is left out, which can move the gradients at and beside Hf. In our tests it moved some heavy elements' by next to nothing, and Bi's in Bi₂Se₃ by over half.", "Our tests had no ²H. Where water or a CH₃, NH₃ or NH₄ group turns, a measured coupling is an average, and can be far smaller.", "The remaining notes are on the crystal's structure and ground state.", "The gap in r²SCAN+rVV10 is typically 20 to 30% too narrow, by our tests."], "structure": {"cell": {"a": 5.433, "c": 5.253}, "sites": [["Hf", "1a", 0, 0, 0], ["H", "2d", "1/3", "2/3", 0.4258], ["P", "2d", "1/3", "2/3", 0.6913], ["O", "6i", 0.1787, 0.8213, 0.7759]], "relaxed_in": "r²SCAN+rVV10", "starting_structure": "a calculated one, made by putting other elements into a structure from the Materials Project or the Crystallography Open Database and relaxing it with the learned potential PET-OMat"}, "values": {"sites": {"Hf": {"Vzz_1e21_V_per_m2": 7.41, "asymmetry": 0.0, "isotope": "177Hf", "quadrupole_coupling_size_MHz": 603, "highest_NQR_line_MHz": 129}, "H": {"Vzz_1e21_V_per_m2": 1.73, "asymmetry": 0.0, "isotope": "2H", "quadrupole_coupling_size_MHz": 0.12, "highest_NQR_line_MHz": 0.09}, "P": {"Vzz_1e21_V_per_m2": -3.12, "asymmetry": 0.0}, "O": {"Vzz_1e21_V_per_m2": 8.93, "asymmetry": 0.07, "Vzz_axis": "towards a neighbouring P", "isotope": "17O", "quadrupole_coupling_size_MHz": 5.53, "highest_NQR_line_MHz": 1.66}}}, "ground_state": {"method": "r²SCAN+rVV10", "program": "dft", "energy_above_hull_meV_per_atom": 0, "magnetic_order": "none"}, "notes_on_the_results": {"notes": ["Among the atoms of O, Vzz lies along 3 different directions.", "By Löwdin's projections, O's p orbital along the axis of Vzz holds 1.55 electrons, and the two across it 1.77 each on average. These counts move charge from anions to cations, so they compare only between sites with like neighbours, and to about 0.03 electron. In our tests such counts followed large changes of a gradient, but not always those of about 10%."]}, "run_times": {"this_property": ["r²SCAN+rVV10 single point with electric field gradients (11 atoms, 336 k-points): 14 s on 4 vCPUs (Intel Xeon).", "r²SCAN+rVV10 single point (11 atoms, 336 k-points): 23 s on 4 vCPUs (Intel Xeon).", "Together these used 2.5 vCPU-minutes."]}}